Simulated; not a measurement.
{"formula": "WMoS4", "space_group": "Amm2", "property": "point defect", "of": {"defect": "S vacancy", "site": ["S", "4d", 0, 0.1233, 0.3319]}, "method": {"name": "HSE06 supercell at one k-point, with the atoms held where r²SCAN+rVV10 left them after a search in PBEsol, and corrected for its size", "program": "VASP 6.6.1, with our DFT code for the band gap and the permittivities, and pydefect 0.10.1 for the correction", "known_error": "Seven anion vacancies' levels were 0.5 eV from measured ones on average."}, "notes": ["Charges from +2 to −4 were calculated, in a supercell of 54 atoms whose images lie 9.5 Å apart. There, at one mean-value k-point, away from Γ, VASP relaxed 15 defect structures with PBEsol, and then, with r²SCAN+rVV10, the best at each charge that the defect held. A relaxation stops, often at its first step in the second functional, once it is predicted to gain under 4 meV more in the first or 8 meV in the second, and that gain is counted. One that runs out of steps may have up to 50 meV left. The size correction (after Kumagai and Oba) uses a static permittivity of 5.3 to 14.0 by axis. Of two sites it is on the one that is lowest at a charge of +2, by 0.06 eV in PBEsol. Its other charges were started only there, and on another site its levels may differ.", "The remaining notes are on the crystal's structure and ground state.", "The gap in r²SCAN+rVV10 is typically 20 to 30% too narrow, by our tests."], "caution": "The crystal's structure or ground state is in some doubt; see the notes after the results.", "structure": {"cell": {"a": 3.179, "b": 12.642, "c": 5.488}, "sites": [["W", "2a", 0, 0, 0], ["Mo", "2b", 0.5, 0, 0.4978], ["S", "4d", 0, 0.1233, 0.3319], ["S", "4e", 0.5, 0.1231, 0.8329]], "relaxed_in": "r²SCAN+rVV10", "starting_structure": "a calculated one from the Open Quantum Materials Database"}, "values": {"host_band_gap_eV": 1.53, "stable_charges": [0, -1], "transition_levels": [{"charges": "0/-1", "above_valence_band_eV": 0.87, "below_conduction_band_eV": 0.66}]}, "ground_state": {"method": "r²SCAN+rVV10", "program": "our DFT code", "energy_above_hull_meV_per_atom": 3, "magnetic_order": "none"}, "notes_on_the_results": {"notes": ["VASP then ran HSE06 on three of the defect's structures and on the perfect cell, with the atoms held. Those are the states that were stable in r²SCAN or might become so, and the hybrid hasn't tested any other charge. The valence-band top is the perfect cell's highest level, moved by r²SCAN's step from its k-point to the true top, and the gap of 1.5 eV is HSE06's by our DFT code. These values leave out spin–orbit coupling, which narrows the ground state's gap by 0.04 eV.", "As the Fermi level rises through the gap, the defect's charge goes from 0 to −1. (0/−1) lies 0.87 eV above the valence-band top and 0.66 eV below the conduction-band bottom. No positive state was found to be stable in the gap.", "Counting from the valence-band top, the study from r²SCAN+rVV10's energies, in the same gap, has (0/−1) at 0.92 eV.", "At a charge of 0, its nearest W (at first 2.40 Å away) moves by under 0.05 Å on average, and its 2 nearest Mo (at first 2.41 Å away) move by under 0.05 Å on average. At a charge of −1, with one unpaired electron and 71% of the atoms' spin on two Mo, its nearest W (at first 2.40 Å away) moves about 0.05 Å inwards, and its 2 nearest Mo (at first 2.41 Å away) move about 0.05 Å outwards.", "The remaining notes are on the crystal's structure and ground state.", "The crystal's relaxation moved far from the starting structure."]}, "run_times": {"this_property": ["Our DFT code, r²SCAN single point, 2 runs (6 atoms): 4 s (105 k-points) and 7 s (324 k-points) on 4 vCPUs (AMD EPYC).", "Our DFT code, r²SCAN single point with band energies, 4 runs (6 atoms): from 5 s (105 k-points, bands at 39 k-points) to 9 s (243 k-points, bands at 4 k-points) on 4 vCPUs (AMD EPYC), summing to 31 s.", "Our DFT code, HSE06 single point with band energies (6 atoms, 150 k-points, bands at 4 k-points): 50 s on 16 vCPUs (AMD EPYC).", "Our DFT code, r²SCAN DFPT Γ-point phonons, permittivity and Born charges with their ground state (6 atoms, 168 k-points, further k-points of its own for the field's response): 18 s on 16 vCPUs (AMD EPYC).", "pydefect, finite-size charge corrections, 19 runs: 2 to 3 s each on 4 vCPUs (AMD EPYC), summing to 46 s.", "Its runs, timed or not, include those on the perfect crystal, and the semilocal search for the defect's structures."]}}